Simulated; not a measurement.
{"formula": "V2O3(SeO4)2", "space_group": "C2/c", "property": "point defect", "of": {"defect": "Si on V's site"}, "method": {"name": "DD-RSH-CAM supercell at one k-point, with the atoms held where r²SCAN left them after a search in PBEsol, and corrected for its size", "program": "VASP 6.6.1, with our DFT code for the band gap and the permittivities, and pydefect 0.10.1 for the correction", "known_error": "Four deep acceptors' levels were 0.4 to 1.2 eV deeper than measured."}, "notes": ["Charges from +3 to −1 were calculated, in a supercell of 90 atoms whose images lie 9.8 Å apart. There, at one mean-value k-point, away from Γ, VASP relaxed 18 defect structures with PBEsol, and then, with r²SCAN, the best at each charge that the defect held. A relaxation stops, often at its first step in the second functional, once it is predicted to gain under 4 meV more in the first or 8 meV in the second, and that gain is counted. One that runs out of steps may have up to 50 meV left. The size correction (after Kumagai and Oba) uses a static permittivity of 7.6 to 17.9 by axis.", "This Si has no valence electron left to give once the defect's charge is −1, so at +3 the further holes are on the host's atoms. Only the nearest neighbours are listed, so longer bonds may be left out.", "The remaining notes are on the crystal's structure and ground state.", "In our tests on thirteen oxides of pentavalent V, the gap in r²SCAN was from 13% narrower than the measured one to 30% wider, and more often wider."], "caution": "Some of these results are doubtful; see the notes after them.", "values": {"host_band_gap_eV": 5.45, "stable_charges": null, "transition_levels": [{"charges": "+3/+2", "above_valence_band_eV": 1.21, "below_conduction_band_eV": 4.24}, {"charges": "+2/0", "above_valence_band_eV": null, "below_conduction_band_eV": null}, {"charges": "0/-1", "above_valence_band_eV": 4.68, "below_conduction_band_eV": 0.77}]}, "structure": {"cell": {"a": 15.398, "b": 5.567, "c": 9.815, "beta": 111.54}, "sites": [["V", "8f", 0.1214, 0.0863, 0.2933], ["Se", "8f", 0.1467, 0.3647, 0.5995], ["O", "4e", 0, 0.1123, 0.25], ["O", "8f", 0.0909, 0.4059, 0.1254], ["O", "8f", 0.0956, 0.1095, 0.6181], ["O", "8f", 0.1474, 0.3634, 0.4306], ["O", "8f", 0.1514, 0.1157, 0.9113], ["O", "8f", 0.2445, 0.151, 0.2805]], "relaxed_in": "r²SCAN", "starting_structure": "a calculated one from the Materials Project"}, "ground_state": {"method": "r²SCAN", "program": "our DFT code", "energy_above_hull_meV_per_atom": 28, "magnetic_order": "none"}, "notes_on_the_results": {"notes": ["VASP then ran DD-RSH-CAM on five of the defect's structures and on the perfect cell, with the atoms held. Those are the states that were stable in r²SCAN or might become so, and the hybrid hasn't tested any other charge. The valence-band top is the perfect cell's highest level, moved by r²SCAN's step from its k-point to the true top, and the gap of 5.4 eV is DD-RSH-CAM's by our DFT code. DD-RSH-CAM's share of exact exchange falls from 100% at short range to 24% at long range, which is the inverse of the crystal's electronic permittivity, and is half way between at 0.4 Å. Where a band edge is made of d levels whose shell isn't full, DD-RSH-CAM's gap can be far too wide: by 1 to 3 eV in the monoxides from MnO to NiO (Liu et al., 2020, J. Phys.: Condens. Matter 32, 015502). In our tests it is 0.7 eV too wide in TiO₂, whose shell is empty, and in LiCoO₂, whose cobalt has no moment, it is 6.5 eV where HSE06 gives 4.2.", "At a charge of +1 it was run only without spin, between two states that have spin. So a lower state there may have been missed, and the level that skips it isn't settled.", "As the Fermi level rises through the gap, the defect's charge seems to go from +3 to +2, then 0, then −1. (+3/+2) lies 1.21 eV above the valence-band top and 4.24 eV below the conduction-band bottom. (+2/0) isn't settled, and came out 2.72 eV above the valence-band top and 2.73 eV below the conduction-band bottom. It takes more than one electron at once (negative U), and there the charge +1 lies 0.11 eV higher. (0/−1) lies 4.68 eV above the valence-band top and 0.77 eV below the conduction-band bottom.", "Counting from the valence-band top, the study from r²SCAN's energies, in HSE06's gap of 3.7 eV, has (+3/+2) at 0.48 eV; (+2/+1) at 1.74 eV; (+1/0) at 1.76 eV; (0/−1) at 3.06 eV. That puts (+3/+2) 3.25 eV, (+2/+1) 2.00 eV, (+1/0) 1.97 eV and (0/−1) 0.68 eV below HSE06's conduction-band bottom.", "At a charge of −1, it has 4 O at 1.54 to 1.87 Å, where V had 4 O at 1.56 to 1.98 Å, and lies 0.4 Å off the site. At a charge of 0, with one unpaired electron and 80% of the atoms' spin on one O, it has 6 O at 1.68 to 1.91 Å, where V had 5 O at 1.56 to 1.99 Å, and lies 0.3 Å off the site. At a charge of +2, with one unpaired electron and 60% of the atoms' spin on one O, it has 6 O at 1.68 to 1.89 Å, where V had 3 O at 1.56 to 1.95 Å, and lies 0.6 Å off the site, and one O atom has moved 1.2 Å off its site, and two O have formed a bond of 1.38 Å. At a charge of +3, it has 5 O at 1.67 to 1.80 Å, where V had 3 O at 1.56 to 1.95 Å (of which 1 O is now 2.30 Å away), and lies 0.7 Å off the site, and one O atom has moved 1.3 Å off its site, and two O have formed a bond of 1.44 Å.", "At a charge of 0, DD-RSH-CAM leaves a force of 2.5 eV/Å, net of any in the perfect cell, on an atom, so that state might gain up to some tenths of an eV by relaxing.", "Not every starting structure settled in the search for a distortion that traps a hole at a charge of −1, so a lower state at a charge of 0 may have been missed.", "In the study in r²SCAN, the last hole at a charge of +3 is bound hardly more deeply, if at all, than one that traps itself in the perfect crystal, which gains 0.67 eV with its self-interaction avoided. So it may belong or pass to the host, and that charge may not be stable."]}, "run_times": {"this_property": ["Our DFT code, r²SCAN DFPT permittivity and Born charges with their ground state (30 atoms, 36 k-points, further k-points of its own for the field's response): 69 s on 4 vCPUs (Intel Xeon 6975P-C).", "Our DFT code, RPA@r²SCAN dielectric matrix at one q-point with its ground state (30 atoms, 3 k-points, 1,632 empty bands, 150 eV screening cutoff): 61 s on 16 vCPUs (AMD EPYC).", "Our DFT code, DD-RSH-CAM single point (30 atoms, 30 k-points): 3.5 min on 16 vCPUs (AMD EPYC).", "Our DFT code, DD-RSH-CAM's screened stand-in single point with band energies (30 atoms, 30 k-points, bands at 2 k-points): 4.2 min on 16 vCPUs (AMD EPYC).", "Our DFT code, r²SCAN single point (30 atoms, 30 k-points): 16 s on 4 vCPUs (Intel Xeon Platinum 8488C).", "Our DFT code, HSE06 single point with band energies (30 atoms, 30 k-points, bands at 2 k-points): 4.3 min on 16 vCPUs (AMD EPYC).", "Our DFT code, r²SCAN single point with band energies (30 atoms, 60 k-points, bands at 4 k-points): 10 s on 16 vCPUs (AMD EPYC).", "Our DFT code, r²SCAN DFPT Γ-point phonons, permittivity and Born charges with their ground state (30 atoms, 36 k-points, further k-points of its own for the field's response): 6 s on one H100 GPU.", "pydefect, finite-size charge corrections, 34 runs: 2 to 4 s each on 4 vCPUs, summing to 90 s.", "Its runs, timed or not, include those on the perfect crystal, and the semilocal search for the defect's structures."]}}